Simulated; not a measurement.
{"formula": "Tl4TeSe2", "space_group": "Cmcm", "property": "Bader charges", "method": {"name": "r²SCAN+rVV10, with Bader's analysis of the density", "program": "our DFT code", "known_error": "In our tests on over 100 crystals, our DFT code's and VASP's mean charges of an element differed by 0.01 e in the median, and by about 0.3 e at most, in perchlorates, where our DFT code's match a calculation with all the electrons."}, "notes": ["Sites are numbered by element in the order of the structure's list, and are given only where an element's atoms differ by 0.05 e or more.", "A Bader charge is not an oxidation state: in a salt it's usually smaller, and in an alloy it also counts how the atoms share the space.", "Our own script averages the atoms' charges, and gives any maximum of the density on a bond between two like atoms of a non-metal or metalloid to those atoms.", "Electrons between the atoms, as in an electride, count as an atom's unless the density has a maximum there.", "The values leave out spin–orbit coupling."], "caution": "The crystal's structure or ground state is in some doubt; see the notes after the results.", "values": {"mean_charges_e": {"Tl": 0.51, "Te": -0.5, "Se": -0.77}, "charges_of_unlike_sites_e": {"Tl1": 0.52, "Tl2": 0.55, "Tl3": 0.49}, "mean_basin_volumes_Å3": {"Tl": 30.3, "Te": 40.0, "Se": 33.1}}, "structure": {"cell": {"a": 4.557, "b": 14.99, "c": 13.315}, "sites": [["Tl", "4a", 0, 0, 0], ["Tl", "4c", 0, 0.456, 0.25], ["Tl", "8f", 0, 0.2723, 0.6241], ["Te", "4c", 0, 0.0779, 0.25], ["Se", "8f", 0, 0.3589, 0.0788]], "relaxed_in": "r²SCAN+rVV10", "starting_structure": "a calculated one from the Alexandria database"}, "ground_state": {"method": "r²SCAN+rVV10", "program": "our DFT code", "energy_above_hull_meV_per_atom": 32, "magnetic_order": "none"}, "notes_on_the_results": {"notes": ["The remaining notes are on the crystal's structure and ground state.", "The ground state's bands, in r²SCAN+rVV10, touch or overlap only slightly, and that functional can close a real gap."]}, "run_times": {"this_property": ["Our DFT code, r²SCAN+rVV10 single point with Bader charges (14 atoms, 192 k-points): 34 s on 16 vCPUs (Intel Xeon)."]}}